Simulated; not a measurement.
{"formula": "TlBe2(BO3)F2", "space_group": "R32", "property": "band gap", "method": {"name": "HSE06, without phonons or spin–orbit coupling, but for the values that name the coupling", "program": "dft", "known_error": "In our tests on ten halides of Tl or Pb, HSE06 without spin–orbit coupling missed the measured gap by 0.3 eV on average, either way."}, "notes": ["HSE06's band edges were sought on its k-mesh, at points where the ground state's bands lie at or near their edges, and where its own levels pointed to a narrower gap. So a place that symmetry doesn't fix is usually taken from those bands, and is only rough.", "The change that spin–orbit coupling makes to the gap is from HSE06 made self-consistent with it.", "In our tests on five halides of Tl or Pb, HSE06's gap with the coupling was 0.4 to 1.0 eV narrower than the measured one.", "Coordinates of k are in the reciprocal axes of the conventional cell."], "structure": {"cell": {"a": 4.439, "c": 19.669}, "sites": [["Tl", "3a", 0, 0, 0], ["Be", "6c", 0, 0, 0.195], ["B", "3b", 0, 0, 0.5], ["O", "9e", 0.3088, 0, 0.5], ["F", "6c", 0, 0, 0.273]], "relaxed_in": "r²SCAN", "starting_structure": "a measured one from the Crystallography Open Database"}, "values": {"band_gap_eV": 5.58, "gap_type": "indirect", "valence_top_at": "near k = (0.36, 0.29, 0.5)", "conduction_bottom_at": "zone-boundary point k = (0, 0, 1.5)", "least_direct_gap_eV": 6.48, "least_direct_gap_at": "near k = (0, 0.06, 1.49)", "band_gap_with_spin_orbit_eV": 5.41, "least_direct_gap_with_spin_orbit_eV": 6.18}, "ground_state": {"method": "r²SCAN", "program": "dft", "energy_above_hull_meV_per_atom": 0, "band_gap_eV": 4.78, "band_gap_with_spin_orbit_eV": 4.59, "magnetic_order": "none"}, "run_times": {"this_property": ["HSE06 single point with band energies, 2 runs (9 atoms): 9 s (32 k-points, bands at 2 k-points) and 11 s (49 k-points, bands at 6 k-points) on 16 vCPUs (AMD EPYC).", "HSE06+SOC single point with band energies (9 atoms, 32 k-points, bands at 2 k-points): 34 s on 16 vCPUs (AMD EPYC).", "Together these used 14 vCPU-minutes."]}}